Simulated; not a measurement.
{"formula": "Cu2InAl3", "space_group": "P-4m2", "property": "Bader charges", "method": {"name": "r²SCAN, with Bader's analysis of the density", "program": "our DFT code", "known_error": "In our tests on over 100 crystals, our DFT code's and VASP's mean charges of an element differed by 0.01 e in the median, and by about 0.3 e at most, in perchlorates, where our DFT code's match a calculation with all the electrons."}, "notes": ["Sites are numbered by element in the order of the structure's list, and are given only where an element's atoms differ by 0.05 e or more.", "A Bader charge is not an oxidation state: in a salt it's usually smaller, and in an alloy it also counts how the atoms share the space.", "Our own script averages the atoms' charges, and gives any maximum of the density on a bond between two like atoms of a non-metal or metalloid to those atoms.", "Electrons between the atoms, as in an electride, count as an atom's unless the density has a maximum there."], "structure": {"cell": {"a": 4.153, "c": 5.89}, "sites": [["Cu", "2g", 0, 0.5, 0.2661], ["In", "1a", 0, 0, 0], ["Al", "1b", 0.5, 0.5, 0], ["Al", "1c", 0.5, 0.5, 0.5], ["Al", "1d", 0, 0, 0.5]], "relaxed_in": "r²SCAN", "starting_structure": "a calculated one from the Open Quantum Materials Database"}, "values": {"mean_charges_e": {"Cu": -2.12, "In": 0.06, "Al": 1.4}, "charges_of_unlike_sites_e": {"Al1": 1.18, "Al2": 1.49, "Al3": 1.52}, "mean_basin_volumes_Å3": {"Cu": 24.1, "In": 21.4, "Al": 10.7}}, "ground_state": {"method": "r²SCAN", "program": "our DFT code", "energy_above_hull_meV_per_atom": 53, "magnetic_order": "none"}, "run_times": {"this_property": ["Our DFT code, r²SCAN single point with Bader charges (6 atoms, 864 k-points): 48 s on 4 vCPUs (Intel Xeon)."]}}